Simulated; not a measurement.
{"formula": "MnSnTe2", "space_group": "R-3m", "property": "band gap", "method": {"name": "HSE06, without phonons or spin–orbit coupling", "program": "dft", "known_error": "In our tests HSE06 left no gap in two magnets that are measured to have one of about 1 eV or more."}, "notes": ["The calculation keeps the crystal's symmetry, so it could miss a gap that needs orbitals or charges to order, or atoms to pair.", "The remaining notes are on the crystal's structure and ground state.", "r²SCAN+rVV10 can give a metal moments that are too large, or that the real one lacks, and can choose the wrong order."], "caution": "The crystal's structure or ground state is in some doubt; see the notes after the results.", "structure": {"cell": {"a": 4.279, "c": 21.269}, "sites": [["Mn", "3a", 0, 0, 0], ["Sn", "3b", 0, 0, 0.5], ["Te", "6c", 0, 0, 0.2588]], "relaxed_in": "r²SCAN+rVV10", "starting_structure": "a calculated one from the Alexandria database"}, "values": {"band_gap_eV": 0.0}, "ground_state": {"method": "r²SCAN+rVV10", "program": "dft", "energy_above_hull_meV_per_atom": 54, "band_gap_eV": 0.0, "band_gap_with_spin_orbit_eV": 0.0, "magnetic_order": "antiferromagnetic"}, "notes_on_the_results": {"notes": ["The valence and conduction bands overlap, by at least 0.10 eV.", "The remaining notes are on the crystal's structure and ground state.", "A non-collinear magnetic order, of which none was calculated, is likely to be lower."]}, "run_times": {"this_property": ["HSE06 single point with band energies (8 atoms, 100 k-points, bands at 2 k-points, spin-polarised): 3.1 min on 16 vCPUs (AMD EPYC).", "HSE06 single point with band energies (8 atoms, 100 k-points, bands at 2 k-points, spin-polarised): 1.9 min on 32 vCPUs (AMD EPYC).", "PBEsol+U single point, 2 runs (8 atoms, 16 k-points, spin-polarised): 8 to 10 s each on 4 vCPUs (AMD EPYC).", "PBEsol+U search for the lowest filling of the orbitals (8 atoms, 16 k-points, spin-polarised, light settings): 3 s on 4 vCPUs (AMD EPYC).", "Together these used 1.9 vCPU-hours."]}}